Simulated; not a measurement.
{"formula": "BaMg2MnSe4", "space_group": "Cmcm", "property": "orbital make-up of the electronic states", "method": {"name": "r²SCAN+rVV10, with Löwdin's projections of the states", "program": "our DFT code", "known_error": "In our tests on 61 crystals, our DFT code and VASP agreed within 0.05 eV on a centre and 1 point on a share nine times in ten, but another choice of orbitals often changes a share by 10 to 60% of itself, and typically moves a centre by 0.1 eV, or by 0.3 for an early metal's d and 0.7 for a metal's p."}, "notes": ["Our DFT code projects the states on free atoms' orbitals, made orthogonal by Löwdin's method, and our own script averages over energy, so counts and shares are approximate.", "A shell's centre is the mean energy of the middle 80% of its filled states, over all its element's atoms, and its marks are the means around their 10% and 90% points. Its count includes its share of the bonds, so a formally empty shell has one too.", "Energies are from the valence-band top, and states are counted down to −12 eV, or −17 for Ba 5p and Se 4p. A shell may have gaps between its marks, so its centre is a mean and needn't be a level. Weight in a distant band can pull a mark far out, and the centre too.", "The shares of the highest filled and the lowest empty state are means over any states that are degenerate with them. Those within 0.3 eV can differ, since a flatter band nearby can outweigh that state.", "The rest of the states lies in shells that aren't named, such as most elements' outer s, or in no orbital, as between the atoms. Most metals' empty p shells aren't projected on, so their neighbours' counts and shares take in part of that weight.", "The empty d shell of Ba is projected on for the shares, and not for the counts.", "The d shell of Ba is wide enough to take in part of the neighbours' states, so its weight in the filled states can be too high.", "These states are calculated without spin–orbit coupling, which would split Ba 5p and Se 4p.", "The remaining notes are on the crystal's structure and ground state.", "Without a U, the gap in r²SCAN+rVV10 of a compound with moments on an open d shell can be several times too narrow.", "r²SCAN+rVV10 can choose the wrong magnetic order, or give one to a crystal that really has none."], "structure": {"cell": {"a": 4.092, "b": 13.781, "c": 13.846}, "sites": [["Ba", "4c", 0, 0.1216, 0.25], ["Mg", "8f", 0, 0.3746, 0.0499], ["Mn", "4c", 0, 0.8447, 0.25], ["Se", "4a", 0, 0, 0], ["Se", "4c", 0, 0.4431, 0.25], ["Se", "8f", 0, 0.2594, 0.607]], "relaxed_in": "r²SCAN+rVV10", "starting_structure": "a calculated one from the Alexandria database"}, "values": {"filled_shells": {"Ba 5p": {"electrons_per_atom": 6.0, "centre_eV": -12.61, "lower_mark_eV": -13.5, "upper_mark_eV": -11.8}, "Mn 3d": {"electrons_per_atom": 5.4, "centre_eV": -2.58, "lower_mark_eV": -4.0, "upper_mark_eV": -0.6}, "Se 4p": {"electrons_per_atom": 5.3, "centre_eV": -2.2, "lower_mark_eV": -4.1, "upper_mark_eV": -0.6}}, "shares_within_0.3_eV_of_the_valence_band_top_percent": {"Se 4p": 73, "Mn 3d": 21, "Ba 5d": 3, "the rest": 4}, "shares_within_0.3_eV_of_the_conduction_band_bottom_percent": {"Mn 3d": 43, "Ba 5d": 38, "Se 4p": 5, "the rest": 15}, "shares_of_the_highest_filled_state_percent": {"Se 4p": 78, "Mn 3d": 17, "Ba 5d": 2, "the rest": 3}, "shares_of_the_lowest_empty_state_percent": {"Ba 5d": 52, "Mn 3d": 29, "Se 4p": 4, "the rest": 14}}, "ground_state": {"method": "r²SCAN+rVV10", "program": "our DFT code", "energy_above_hull_meV_per_atom": 83, "magnetic_order": "antiferromagnetic"}, "notes_on_the_results": {"notes": ["The highest energy at which Ba 5p holds most of the states is −12.27 eV, with no empty range between that and the next filled states."]}, "run_times": {"this_property": ["Our DFT code, r²SCAN+rVV10 single point with density of states, 2 runs (32 atoms, 48 k-points, 224-point k-mesh for the density of states, spin-polarised): 8.5 to 9.8 min each on 16 vCPUs (AMD EPYC).", "Of these, the runs added for the analysis of the shells (methods run: r²SCAN+rVV10) used 2.6 vCPU-hours.", "Of these, the runs added for the analysis of the band edges (methods run: r²SCAN+rVV10) used 2.3 vCPU-hours.", "A calculation may also rest on runs that weren't added for it."]}}